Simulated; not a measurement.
{"material": "amorphous Zr₉₀Al₁₀ oxynitride with 25% N", "nominal_atomic_percent": {"Al": 3.66, "N": 15.85, "O": 47.56, "Zr": 32.93}, "how_its_cells_were_made": "The learned potential PET-MAD-S 1.6 cooled 6 melts of about 99 atoms (starting temperature 3800 to 4100 K) at 84 to 760 K/ps, with its pressure corrected to DFT's, to 45% of their starting temperature, and then to 300 K in a few ps. VASP, in r²SCAN+rVV10 without spin, then relaxed each glass's atoms and volume at 0 K. Springs kept the hot anions from pairing. So fast a quench leaves more disorder than a real glass has, and the composition may really crystallise or unmix.", "cell": "Number 6 of 6. One cell's values scatter about the glass's.", "atoms_in_the_cell": {"Al": 3, "N": 15, "O": 46, "Zr": 32}, "structure": {"method": "A learned potential's quench, last relaxed in r²SCAN+rVV10 by our DFT code.", "cubic_cell_side_angstrom": 10.643, "positions_angstrom": {"Al": [[8.39, 6.61, 2.38], [5.77, 0.01, 7.7], [7.36, 2.2, 5.68]], "N": [[5.55, 8.81, 7.78], [3.9, 1.1, 3.49], [10.21, 2.88, 1.47], [7.2, 3.37, 2.28], [2.05, 10.31, 7.76], [9.34, 5.58, 1.25], [9.95, 0.65, 10.01], [4.6, 3.76, 2.91], [9.27, 8.09, 3.04], [8.57, 3.17, 6.77], [4.52, 3.93, 10.59], [3.91, 5.51, 7.94], [10.3, 1.23, 7.17], [10.32, 9.01, 8.21], [6.14, 3.77, 8.16]], "O": [[4.99, 1.32, 0.99], [2.07, 7.92, 3.39], [5.65, 8.92, 4.02], [8.95, 6.66, 9.12], [1.98, 7.28, 7.23], [7.03, 1.0, 6.94], [3.14, 5.05, 5.09], [2.0, 0.97, 10.56], [8.99, 6.05, 6.7], [1.77, 4.0, 0.04], [7.25, 1.05, 4.23], [8.54, 8.57, 0.1], [7.27, 10.28, 9.08], [7.48, 1.9, 10.39], [0.16, 7.97, 5.64], [1.25, 0.36, 2.54], [9.45, 3.38, 9.31], [4.08, 6.65, 2.05], [6.63, 6.47, 7.91], [9.9, 10.42, 4.5], [3.72, 9.31, 1.71], [0.69, 4.93, 7.32], [4.1, 2.77, 6.21], [0.44, 5.78, 4.42], [2.74, 8.71, 9.78], [0.86, 6.54, 9.55], [10.22, 3.13, 4.31], [5.92, 5.93, 5.27], [1.79, 2.86, 8.39], [3.3, 6.15, 10.41], [0.7, 8.74, 0.91], [5.87, 7.59, 10.49], [9.03, 0.27, 2.22], [1.34, 6.05, 1.64], [7.83, 8.44, 5.4], [6.79, 9.82, 1.88], [1.81, 9.89, 4.96], [4.36, 10.63, 6.32], [7.2, 4.89, 10.15], [1.9, 3.6, 2.79], [3.86, 8.0, 5.71], [6.3, 3.38, 4.96], [8.51, 5.45, 3.74], [4.63, 1.1, 8.62], [1.74, 2.11, 5.62], [6.67, 6.64, 2.39]], "Zr": [[5.01, 4.51, 6.57], [2.52, 7.61, 0.98], [0.11, 4.72, 2.7], [8.35, 3.71, 0.68], [5.52, 8.18, 1.88], [7.22, 8.12, 9.1], [10.34, 1.57, 3.04], [0.92, 9.94, 9.59], [7.9, 9.79, 3.71], [5.23, 5.6, 9.56], [9.25, 6.89, 4.94], [3.77, 9.93, 4.58], [5.94, 7.8, 5.95], [3.36, 8.68, 7.82], [8.03, 4.79, 8.15], [0.52, 2.45, 10.25], [3.26, 4.68, 1.42], [3.19, 0.58, 1.52], [0.32, 10.07, 6.46], [10.56, 7.02, 7.72], [8.66, 1.51, 8.27], [2.16, 4.99, 8.86], [10.64, 3.17, 6.36], [0.5, 9.17, 3.25], [2.89, 1.55, 7.35], [6.29, 4.81, 3.47], [10.07, 7.13, 0.19], [2.14, 6.76, 5.17], [8.27, 10.6, 0.33], [5.83, 1.94, 2.79], [5.58, 2.48, 9.78], [3.14, 3.03, 4.32]]}}, "density": {"method": "The volume that VASP's r²SCAN+rVV10 gave after the learned potential's quench.", "known_error": "It was 4% from the measured density (root mean square) in 45 oxide glasses and dense films.", "g_per_cm3": 5.43}, "thermal_conductivity": {"method": "Calculated by the harmonic theory of Allen and Feldman, in r²SCAN+rVV10 without spin, by our plane-wave PAW DFT code. That relaxed the cell's atoms again at its volume, to 0.003 eV/Å, and found its force constants by perturbation theory, at 500 eV and Γ. They were interpolated to 4×4×4 wavevectors, with the long-ranged forces of the Born charges. A mode's diffusivity sums its couplings to the others by the heat flux, and we gave that sum's delta function a Gaussian's standard deviation of 1.2 meV, which is four spacings of the lower half of the modes. The modes have Bose–Einstein statistics, and the structure is frozen at every temperature. Anharmonicity, the long free paths of sound waves, any electrons' heat and a film's interfaces are left out.", "known_error": "It usually reads low, and it failed its check on films. For about 55 bulk oxide glasses at room temperature, it gave a median 0.8 of the measured value, and 0.65 to 1.1 for eight in ten. About a quarter of those were measured as diffusivities, which we multiplied by our own heat capacities. For 19 oxide and nitride films the median was 0.8 too, but that range was 0.5 to 1.6, and it predicted the changes between one laboratory's films no better than assuming none. In–Zn and In–Ga–Zn oxides read 0.45 to 0.75, and no oxide of Hf or Zr could be checked. Other temperatures are nearly unchecked, and the cold values can be much lower still, as Si₃N₄'s was at 100 K.", "at_300_k_w_per_m_k": 1.06, "along_x_y_and_z_at_300_k_w_per_m_k": [1.07, 1.05, 1.05], "by_temperature_w_per_m_k": {"100 K": 0.504, "150 K": 0.721, "200 K": 0.874, "250 K": 0.981, "300 K": 1.06, "400 K": 1.15, "500 K": 1.2, "600 K": 1.23}}, "dielectric_response": {"method": "Perturbation theory in r²SCAN+rVV10 by our DFT code, on a shifted 2×2×2 mesh, with the ions' part from the harmonic modes at Γ. One soft mode can dominate that part in a cell.", "known_error": "These weren't themselves checked against measurements. In 356 oxide cells both constants were a median 2% above those of a method in VASP, whose static constant erred by about 25% against measured oxides. That one was 1.6 to 1.8 times too high for five of nine films with much La or Zr, and only 0.4 to 0.6 of the four highest measured constants, those of Nb₂O₅, SrTa₂O₆, LaLuO₃ and a bismuth borate.", "electronic_dielectric_constant": 5.5, "static_dielectric_constant": 26.7, "mean_born_charges_e": {"Al": 2.96, "N": -3.33, "O": -2.69, "Zr": 5.15}}, "notes_on_the_results": {"remarks": ["2 of the 6 melts showed Bragg peaks at first, and ended amorphous only when cooled again, faster."]}, "run_times": ["r²SCAN+rVV10 relaxation, perturbation theory with a field and Allen–Feldman sums in our DFT code (96 atoms): 547 s on 16 vCPUs (AMD EPYC)."]}